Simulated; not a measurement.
{"formula": "Cs2Li4BiAs", "space_group": "Pmm2", "property": "refractive index and optical absorption", "method": {"name": "r²SCAN+rVV10 by independent particles, moved to HSE06's gap, without excitons, local fields, phonons or spin–orbit coupling", "program": "dft", "known_error": "In our tests on 54 crystals with direct gaps over 1.2 eV, it missed the refractive index measured below the gap by 3% on average, while Abbe numbers were about a quarter too high, and absorption near the edge was often only half the measured."}, "notes": ["If p, d or f levels of Bi form a band edge, spin–orbit coupling mixes them, which can brighten a weak or forbidden transition, though not one that parity forbids, and can shrink the spread between polarisations.", "The onsets share the error of HSE06's gap. In our tests on 56 compounds of Tl, Pb or Bi, HSE06 without spin–orbit coupling missed the measured gap by 0.5 eV on average, and was usually too wide.", "The remaining notes are on the crystal's structure and ground state.", "The ground state's two gaps alone don't show whether spin–orbit coupling has inverted the bands.", "Without spin–orbit coupling, the gap in r²SCAN+rVV10 of a compound of Pb, Bi or Po can be far wider than the real one, as it is in PbTe and Bi₂Te₃.", "With spin–orbit coupling a gap in r²SCAN+rVV10 is usually too narrow, unless the bands are inverted, so it needn't be nearer the real one than the gap without."], "caution": "Some of these results are doubtful; see the notes after them.", "structure": {"cell": {"a": 4.672, "b": 7.29, "c": 6.96}, "sites": [["Cs", "1a", 0, 0, 0], ["Cs", "1d", 0.5, 0.5, 0.194], ["Li", "2g", 0, 0.175, 0.5015], ["Li", "2h", 0.5, 0.2971, 0.6595], ["Bi", "1b", 0, 0.5, 0.7318], ["As", "1c", 0.5, 0, 0.4549]], "relaxed_in": "r²SCAN+rVV10", "starting_structure": "a calculated one from the Open Quantum Materials Database"}, "values": {"refractive_index_at_long_wavelengths": 2.53, "electronic_permittivity": 6.41, "refractive_index_at_589_nm": 3.1, "refractive_index_at_589_nm_by_polarisation": {"along a": 2.91, "along b": 3.13, "along c": 3.26}, "birefringence_at_long_wavelengths": 0.044, "birefringence_at_589_nm": 0.351, "abbe_number": null, "onset_of_direct_absorption_at_1_per_μm_eV": 1.76, "onset_above_band_gap_eV": 0.83, "onset_of_direct_absorption_at_10_per_μm_eV": 2.25, "direct_absorption_at_589_nm_per_μm": 5.9, "efficiency_of_an_ideal_solar_cell_0.5_μm_thick_by_direct_absorption_percent": 17.6}, "ground_state": {"method": "r²SCAN+rVV10", "program": "dft", "energy_above_hull_meV_per_atom": 39, "magnetic_order": "none"}, "notes_on_the_results": {"notes": ["Every transition is moved up by 0.19 eV, which makes the least direct gap 0.93 eV, as in HSE06. That is also its band gap.", "The transition across r²SCAN+rVV10's least direct gap, at Γ, is weak: its Kane energy 2|p|²/m is 0.58 eV, as a mean over polarisations (1.7 along a, 0.00 along b and 0.00 along c). The first transition at that point whose mean Kane energy is 1 eV or more lies 0.81 eV higher.", "Direct absorption that is under 1 per μm, but can still matter in a thick piece, begins at the least direct gap of 0.93 eV.", "Some polarisation reaches 1 per μm at 1.03 eV, but from 1.45 to 1.62 eV none does, and only at 1.91 eV do they all. By axis, it is first reached at 1.03 eV along a, 1.74 eV along b and 1.91 eV along c. In between, the strongest absorption falls back to 0.91 per μm, at 1.57 eV.", "Up to 8 eV, the mean ε₂, smoothed by 0.1 eV, has a peak of 9.6 at 3.5 eV.", "Light of 589 nm lies above the direct gap, so the index there is the real part of a complex one, which we haven't tested and which can change fast with the wavelength. The mean index rises by 0.1458 from 656 to 486 nm, for an Abbe number of 14.4, which doesn't count, since the crystal absorbs at or near those wavelengths.", "Sunlight (AM1.5G) offers 51.7 mA/cm² above the band gap of 0.93 eV, of which a film 500 nm thick on a mirror, with no reflection at its front, absorbs 30.2. With only the radiative loss of a perfect absorber with that gap, a film's efficiency would be 17.6%.", "Spin–orbit coupling, which is left out, narrows the least direct gap by 0.18 eV, and may move the onsets by as much. The absorption at 589 nm could then be much stronger.", "Spin–orbit coupling may invert these bands, which would make this spectrum's edge false.", "A weaker band lies below the main absorption, and the onset at 1 per μm may be either's."]}, "run_times": {"this_property": ["HSE06 single point (8 atoms, 64 k-points): 21 s on 16 vCPUs (Intel Xeon).", "r²SCAN+rVV10 single point with independent-particle optics (8 atoms, 144 k-points, 72-point k-mesh for the optics, 73 bands, k·p interpolation between the k-points): 76 s on 4 vCPUs (Intel Xeon).", "r²SCAN+rVV10 single point with independent-particle optics (8 atoms, 144 k-points, 1 k-point for the optics, 14 empty bands): 49 s on 4 vCPUs (Intel Xeon).", "Together these used 14 vCPU-minutes."]}}